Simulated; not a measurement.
{"material": "amorphous SiO₂/largely crystalline HfO₂ with an oxide layer of 50% Lu and 50% Pa", "family": "dipole layers between amorphous silica and largely crystalline hafnia", "design": {"dopant": "Lu", "codopant": "Pa", "share": 50}, "added_cations_1e14_per_cm2": {"Lu": 3.63, "Pa": 3.63}, "method": "Learned potentials made this structure. NEP89 quenched the two films, and PET-MAD relaxed them, and then, with every mass set to 25 u, melted the middle of the stack at 5000 K, held it at 3200 K for 4.5 ps, cooled it to 1400 K in 9 ps and then to 100 K, and relaxed it. r²SCAN at 500 eV (PAW, Γ point, dipole correction) then relaxed it for up to 12 steps, towards 0.12 eV/Å. Atoms tagged 0 stayed where the potentials put them, and those tagged 2 moved as one body. The undoped stacks' and crystalline oxides' values were calculated beforehand in the DFT code, with the same PAW files. A threshold shift is the vacuum step of a blank, which is the same stack with a layer of HfO₂, less this stack's.", "check_against_measurements": "This method missed its check: for six elements, differences between mean shifts were 0.32 V off, where 0.25 was allowed and predicting no change gives 0.44. That supports a large change's direction, and not its size. The other quantities are unchecked. No measured shift was compared for Lu. No measured shift was compared for Pa.", "limits": "There is no silicon channel, gate metal or fixed charge, and the layer was put at the interface by hand. The potentials have no explicit long-range electrostatics. PET-MAD's energies favour large dipoles more than r²SCAN's do, so it probably exaggerates differences between layers. The slab's free faces can set its gap. The melt's height is fixed by an assumed volume for each oxide, which the added thickness mostly repeats.", "note": "This is one small glass. Its step scatters from glass to glass by 0.6 to 1.2 V, depending on the layer, so only the mean of many is a prediction. A state's shares are as the DFT code divides it among the atoms, and another division would give other shares.", "zero_of_the_shifts": "The blank only adds HfO₂ to HfO₂, which should shift nothing, yet its vacuum step lies 0.26 ± 0.05 V from that of the stack with no layer, for an unknown cause. So the zero of these shifts is unsure by about that much, and those from the blank were mostly more negative than the measured ones.", "threshold_shift_of_all_cells_V": {"mean": 0.011, "standard_error": 0.061, "cells": 128, "mean_from_the_stack_with_no_layer": 0.276}, "r2SCAN": {"vacuum_step_hafnia_less_silica_eV": -1.797, "slab_gap_eV": 2.835, "highest_filled_state_shares": {"O": 0.89, "Si": 0.0, "Hf": 0.02, "Pa": 0.05, "Lu": 0.03}, "lowest_empty_state_shares": {"O": 0.13, "Si": 0.0, "Hf": 0.01, "Pa": 0.85, "Lu": 0.0}, "threshold_shift_V": -0.032, "largest_force_left_eV_per_angstrom": 0.076, "dopants": {"Lu": {"effective_coordination_number": 4.8, "oxygen_bond_angstrom": 2.174, "share_of_its_oxygens_on_Si": 0.3, "share_of_its_oxygens_on_Hf": 0.5}, "Pa": {"effective_coordination_number": 5.13, "oxygen_bond_angstrom": 2.17, "share_of_its_oxygens_on_Si": 0.29, "share_of_its_oxygens_on_Hf": 0.52}}, "Si_O_Si_bridges": 43, "oxygens_on_one_Si": 10, "O_O_bonds": 0}, "structure_from_the_learned_potentials": {"cell_angstrom": [10.5, 10.5, 29.0], "elements": "O O Si O O Si O O O O Si Si O Si O O Si Si Si O Si O O O Si Si O O O O Si Si O O O O Si O O O O O Si O Si Si O Si O O O O Si O O O O O O O O Si O Si Si Si O O Si O O O O O Hf O O O O O O Hf Hf Hf Hf O Hf Hf O O O O O O O Hf O Hf O O O O O O Hf O Hf Hf O O Hf O Hf O O O O O Hf Hf Hf O O Hf O O O Hf O O O Hf Hf O O Hf O O O O Hf Hf O O O O O O O O Pa Pa Pa O O O Lu Pa O O O O Lu Lu O O Lu O", "tags": "100111001101111001110010100101000110100000010100001100010110011111110101211221212111122111112222212112211222112221221111111122221112212212112222111111111111111111111111", "positions_angstrom": [[0.483, 8.212, 12.498], [4.109, 6.675, 7.181], [1.584, 4.051, 7.704], [8.992, 9.78, 11.928], [6.865, 7.13, 13.239], [1.377, 4.325, 10.798], [2.352, 7.379, 5.428], [8.678, 5.124, 7.321], [2.612, 3.812, 11.715], [8.69, 3.672, 9.393], [1.629, 8.667, 6.148], [7.107, 7.305, 11.649], [4.564, 9.534, 12.81], [1.536, 8.966, 9.317], [4.321, 2.553, 12.914], [1.655, 8.47, 7.775], [7.398, 9.168, 8.237], [2.796, 6.726, 11.003], [8.061, 0.174, 10.962], [7.03, 6.942, 16.128], [3.836, 0.393, 6.006], [2.869, 3.189, 7.236], [4.355, 4.314, 18.519], [0.127, 3.354, 7.54], [6.333, 3.158, 15.956], [7.943, 5.652, 5.957], [7.91, 9.407, 5.137], [0.055, 8.802, 9.948], [6.96, 10.434, 7.317], [2.168, 2.49, 15.582], [5.672, 6.67, 7.601], [6.789, 10.482, 5.696], [5.194, 10.15, 5.456], [2.076, 10.493, 9.311], [3.224, 6.868, 12.547], [5.534, 3.272, 6.362], [9.864, 8.504, 11.409], [0.074, 8.82, 5.66], [6.182, 8.06, 8.297], [6.534, 6.389, 6.27], [7.602, 4.289, 5.085], [2.514, 9.981, 5.754], [3.943, 3.288, 6.007], [2.547, 8.169, 10.314], [9.007, 8.393, 5.863], [5.379, 9.796, 11.442], [3.984, 0.674, 7.612], [2.973, 6.073, 6.175], [8.116, 2.613, 6.988], [3.692, 1.853, 5.252], [0.053, 3.543, 11.201], [1.802, 4.116, 9.276], [9.042, 3.619, 7.836], [3.614, 4.779, 5.353], [7.008, 1.477, 5.052], [4.023, 6.065, 10.181], [8.846, 6.849, 5.31], [9.217, 7.702, 18.368], [8.087, 3.549, 12.036], [8.65, 8.45, 7.461], [5.913, 5.393, 8.569], [3.59, 0.586, 9.227], [8.904, 1.489, 10.646], [9.027, 3.084, 10.868], [3.958, 2.921, 11.389], [5.418, 5.253, 10.118], [6.584, 5.834, 11.121], [5.163, 3.783, 10.695], [7.038, 2.917, 5.822], [7.866, 9.805, 9.606], [1.665, 5.462, 6.926], [3.578, 1.905, 10.172], [0.406, 6.011, 23.942], [6.112, 4.233, 14.776], [2.752, 4.467, 19.72], [8.047, 7.752, 21.933], [5.326, 0.757, 22.128], [8.008, 9.289, 14.785], [8.091, 2.5, 23.887], [3.984, 9.55, 20.228], [0.401, 2.511, 23.947], [5.147, 9.626, 18.334], [2.784, 7.742, 19.789], [0.112, 6.025, 18.618], [2.15, 6.409, 16.157], [0.399, 9.514, 23.948], [6.799, 4.252, 23.515], [7.903, 7.666, 19.876], [6.524, 0.9, 18.189], [4.296, 7.782, 18.221], [9.17, 2.39, 20.226], [9.19, 9.435, 20.321], [8.047, 4.249, 21.929], [8.091, 9.497, 23.893], [5.326, 4.257, 22.125], [1.549, 7.762, 23.519], [0.076, 0.759, 22.131], [2.544, 0.791, 19.785], [2.797, 7.768, 21.932], [3.924, 2.428, 20.252], [3.983, 5.399, 16.089], [8.047, 0.748, 21.935], [5.326, 7.76, 22.127], [6.664, 2.663, 19.939], [5.129, 2.495, 18.501], [0.074, 7.761, 22.132], [4.211, 2.507, 22.414], [6.797, 7.752, 23.518], [6.721, 3.806, 17.431], [6.852, 5.993, 19.312], [1.547, 0.762, 23.522], [8.096, 5.996, 23.888], [9.462, 2.506, 22.416], [3.892, 0.753, 18.252], [5.65, 2.505, 23.942], [2.842, 9.513, 23.892], [9.492, 4.216, 18.441], [1.153, 0.602, 18.126], [7.917, 4.282, 19.752], [0.02, 9.372, 18.664], [10.295, 2.322, 18.435], [1.475, 9.507, 20.073], [1.868, 10.425, 14.173], [7.696, 0.773, 19.887], [2.798, 4.26, 21.929], [2.847, 6.012, 23.883], [2.844, 2.515, 23.89], [9.464, 6.006, 22.416], [1.017, 7.803, 15.087], [1.433, 6.088, 20.162], [3.941, 6.094, 20.344], [9.46, 9.508, 22.419], [6.796, 0.752, 23.519], [6.706, 9.304, 19.618], [5.654, 6.005, 23.939], [4.214, 6.008, 22.41], [9.192, 5.971, 20.323], [0.076, 4.256, 22.131], [1.477, 2.686, 19.522], [9.079, 0.581, 18.477], [1.552, 4.259, 23.517], [4.21, 9.509, 22.417], [5.649, 9.505, 23.945], [2.797, 0.766, 21.935], [8.686, 7.351, 11.262], [6.14, 8.406, 11.057], [1.861, 5.108, 17.906], [1.379, 7.802, 18.159], [4.851, 2.551, 16.317], [7.264, 1.952, 15.417], [9.26, 7.373, 15.393], [2.437, 8.634, 13.534], [3.462, 3.721, 14.712], [9.958, 9.56, 16.568], [3.67, 7.908, 15.207], [4.61, 10.126, 10.043], [7.402, 4.955, 13.301], [8.078, 0.248, 16.309], [9.86, 1.82, 16.447], [1.926, 5.138, 14.662], [6.587, 0.406, 11.616], [1.372, 5.936, 10.946], [5.531, 5.926, 17.5], [5.854, 8.278, 14.829], [9.081, 5.827, 14.183], [10.444, 6.089, 16.579], [1.113, 0.721, 15.945], [6.062, 9.57, 16.535]]}, "structure_after_r2SCAN": {"cell_angstrom": [10.5, 10.5, 29.0], "elements": "O O Si O O Si O O O O Si Si O Si O O Si Si Si O Si O O O Si Si O O O O Si Si O O O O Si O O O O O Si O Si Si O Si O O O O Si O O O O O O O O Si O Si Si Si O O Si O O O O O Hf O O O O O O Hf Hf Hf Hf O Hf Hf O O O O O O O Hf O Hf O O O O O O Hf O Hf Hf O O Hf O Hf O O O O O Hf Hf Hf O O Hf O O O Hf O O O Hf Hf O O Hf O O O O Hf Hf O O O O O O O O Pa Pa Pa O O O Lu Pa O O O O Lu Lu O O Lu O", "tags": "100111001101111001110010100101000110100000010100001100010110011111110101211221212111122111112222212112211222112221221111111122221112212212112222111111111111111111111111", "positions_angstrom": [[0.561, 8.22, 12.442], [4.109, 6.675, 7.181], [1.584, 4.051, 7.704], [9.035, 9.763, 11.912], [6.94, 7.143, 13.189], [1.436, 4.292, 10.801], [2.352, 7.379, 5.428], [8.678, 5.124, 7.321], [2.693, 3.79, 11.69], [8.724, 3.672, 9.403], [1.629, 8.667, 6.148], [7.16, 7.295, 11.596], [4.687, 9.489, 12.828], [1.554, 8.968, 9.302], [4.413, 2.521, 12.886], [1.655, 8.47, 7.775], [7.398, 9.168, 8.237], [2.822, 6.702, 10.964], [8.111, 0.169, 10.945], [7.14, 6.967, 16.1], [3.836, 0.393, 6.006], [2.869, 3.189, 7.236], [4.594, 4.24, 18.437], [0.127, 3.354, 7.54], [6.613, 3.173, 15.936], [7.943, 5.652, 5.957], [7.91, 9.407, 5.137], [0.07, 8.813, 9.916], [6.96, 10.434, 7.317], [2.501, 2.392, 15.687], [5.672, 6.67, 7.601], [6.789, 10.482, 5.696], [5.194, 10.15, 5.456], [2.101, 10.491, 9.336], [3.302, 6.9, 12.488], [5.534, 3.272, 6.362], [9.91, 8.494, 11.379], [0.074, 8.82, 5.66], [6.182, 8.06, 8.297], [6.534, 6.389, 6.27], [7.602, 4.289, 5.085], [2.514, 9.981, 5.754], [3.943, 3.288, 6.007], [2.564, 8.14, 10.274], [9.007, 8.393, 5.863], [5.447, 9.779, 11.43], [3.984, 0.674, 7.612], [2.973, 6.073, 6.175], [8.116, 2.613, 6.988], [3.692, 1.853, 5.252], [0.125, 3.489, 11.21], [1.826, 4.118, 9.27], [9.042, 3.619, 7.836], [3.614, 4.779, 5.353], [7.008, 1.477, 5.052], [4.046, 6.018, 10.174], [8.846, 6.849, 5.31], [9.436, 7.614, 18.222], [8.168, 3.542, 12.042], [8.65, 8.45, 7.461], [5.913, 5.393, 8.569], [3.619, 0.57, 9.223], [8.964, 1.475, 10.644], [9.092, 3.069, 10.86], [4.026, 2.899, 11.363], [5.453, 5.233, 10.111], [6.627, 5.824, 11.096], [5.234, 3.756, 10.678], [7.038, 2.917, 5.822], [7.901, 9.805, 9.596], [1.665, 5.462, 6.926], [3.629, 1.898, 10.149], [0.616, 5.935, 23.821], [6.299, 4.234, 14.767], [2.973, 4.39, 19.608], [8.257, 7.676, 21.812], [5.536, 0.681, 22.008], [8.168, 9.259, 14.794], [8.301, 2.424, 23.767], [4.205, 9.488, 20.107], [0.611, 2.435, 23.826], [5.362, 9.578, 18.213], [3.003, 7.671, 19.673], [0.329, 5.937, 18.524], [2.323, 6.352, 16.064], [0.609, 9.438, 23.828], [7.009, 4.176, 23.394], [8.127, 7.592, 19.757], [6.771, 0.852, 18.081], [4.513, 7.736, 18.103], [9.392, 2.303, 20.103], [9.418, 9.349, 20.195], [8.257, 4.174, 21.809], [8.301, 9.421, 23.773], [5.536, 4.181, 22.004], [1.759, 7.686, 23.399], [0.286, 0.683, 22.01], [2.771, 0.71, 19.675], [3.006, 7.692, 21.812], [4.137, 2.349, 20.15], [4.181, 5.384, 16.03], [8.256, 0.673, 21.814], [5.536, 7.684, 22.006], [6.888, 2.584, 19.863], [5.357, 2.427, 18.44], [0.284, 7.686, 22.012], [4.421, 2.432, 22.293], [7.007, 7.676, 23.397], [7.02, 3.795, 17.409], [7.06, 5.939, 19.229], [1.757, 0.686, 23.402], [8.306, 5.92, 23.767], [9.672, 2.43, 22.296], [4.122, 0.702, 18.151], [5.86, 2.429, 23.821], [3.052, 9.437, 23.772], [9.726, 4.137, 18.346], [1.377, 0.52, 18.038], [8.115, 4.214, 19.613], [0.247, 9.294, 18.548], [10.529, 2.256, 18.344], [1.691, 9.426, 19.964], [1.919, 10.424, 14.038], [7.934, 0.701, 19.775], [3.007, 4.184, 21.808], [3.057, 5.936, 23.762], [3.054, 2.439, 23.77], [9.674, 5.93, 22.295], [1.161, 7.725, 14.998], [1.647, 6.022, 20.059], [4.162, 6.033, 20.214], [9.67, 9.433, 22.299], [7.006, 0.676, 23.399], [6.945, 9.225, 19.452], [5.863, 5.93, 23.818], [4.424, 5.933, 22.29], [9.406, 5.901, 20.199], [0.286, 4.181, 22.01], [1.699, 2.609, 19.43], [9.301, 0.499, 18.351], [1.762, 4.183, 23.397], [4.42, 9.433, 22.297], [5.859, 9.429, 23.825], [3.007, 0.69, 21.815], [8.74, 7.334, 11.216], [6.196, 8.395, 11.005], [2.083, 5.026, 17.822], [1.607, 7.725, 18.044], [5.143, 2.541, 16.284], [7.56, 2.002, 15.363], [9.455, 7.377, 15.445], [2.51, 8.616, 13.46], [3.724, 3.656, 14.74], [10.137, 9.483, 16.461], [3.754, 7.894, 15.121], [4.627, 10.109, 10.064], [7.566, 5.008, 13.289], [8.268, 0.247, 16.228], [10.069, 1.77, 16.358], [2.162, 4.991, 14.637], [6.64, 0.395, 11.605], [1.408, 5.9, 10.968], [5.717, 5.925, 17.445], [5.934, 8.281, 14.762], [9.22, 5.881, 14.188], [10.671, 6.01, 16.494], [1.326, 0.71, 15.849], [6.161, 9.648, 16.38]]}, "run_times": ["melt and quench of 2 cells with the learned potential PET-MAD, 64 runs (168 atoms): 2,762 to 5,632 s each on 4 vCPUs (AMD EPYC, Intel Xeon).", "r²SCAN relaxation, 128 runs (168 atoms): 359 to 2,607 s each on 16 vCPUs (AMD EPYC, Intel Xeon).", "HSE06 single point, 4 runs (168 atoms): 468 to 1,078 s each on 16 vCPUs (AMD EPYC, Intel Xeon)."]}